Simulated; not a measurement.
{"formula": "Ba4TiP4", "space_group": "P-43n", "property": "surface energy and band edges", "of": {"face": "(2 1 0)", "terminations": ["BaP (out of Ba5P), with 4 Ba (out of Ba5P) at 0.60 Å, BaP at 1.04 Å, BaP5 at 1.38 Å, Ti at 1.74 Å, Ba5P (out of Ba5P2) at 2.24 Å and Ba2P5 at 2.59 Å beneath it as cut", "P (out of Ba5P2), with Ba (out of Ba2P) at 0.97 Å, P at 1.23 Å, BaP (out of Ba5P) at 1.55 Å, Ti at 1.85 Å, 4 Ba (out of Ba5P) at 2.21 Å and P at 2.47 Å beneath it as cut"]}, "method": {"name": "r²SCAN+rVV10 on a slab", "program": "dft"}, "notes": ["The cut isn't flat, but goes round some atoms.", "The cut breaks 14.4 Ba–P (3.25 to 3.48 Å) bonds per nm², for the two new faces together.", "The slab's two sides differ, so its energy and stress are their means, and any pair of numbers is in the order of the terminations.", "The slab is bare and stoichiometric. A learned potential (PET-OMat) chose its cut.", "The remaining notes are on the crystal's structure and ground state.", "The gap in r²SCAN+rVV10 is typically 20 to 30% too narrow, by our tests."], "caution": "Some of these results are doubtful; see the notes after them.", "values": {"mean_surface_energy_J_per_m2": null, "ionisation_energy_eV": null, "electron_affinity_eV": null}, "structure": {"cell": {"a": 13.169}, "sites": [["Ba", "8e", 0.1493, 0.1493, 0.1493], ["Ba", "24i", 0.0911, 0.3508, 0.8634], ["Ti", "2a", 0, 0, 0], ["Ti", "6c", 0.25, 0.5, 0], ["P", "8e", 0.3952, 0.3952, 0.3952], ["P", "24i", 0.1039, 0.3501, 0.6109]], "relaxed_in": "r²SCAN+rVV10", "starting_structure": "a measured one from the Crystallography Open Database", "slab": {"atoms": 216, "thickness_A": 17.7, "surface_cell": {"a": 13.17, "b": 29.45, "gamma": 90.0}}}, "ground_state": {"method": "r²SCAN+rVV10", "program": "dft", "energy_above_hull_meV_per_atom": 0, "magnetic_order": "none"}, "notes_on_the_results": {"notes": ["As cut, the slab has an electric field inside, from a polar cut or from charge that passes between its sides, and it wasn't relaxed. Another termination of this face needn't have one. Such a field tilts a slab's levels, and makes its energy depend on its thickness. So its figures are unreliable, and none is given as a value."], "on_the_method": {"known_error": "None applies, since it gives no value."}}, "run_times": {"this_property": ["The learned potential PET-OMat, first guess at the structure, which DFT may not use (72 atoms): 10 s on 4 vCPUs (AMD EPYC).", "The learned potential PET-OMat, screening and relaxations of candidate slabs, 6 runs: from 11 s (at most 128 atoms) to 4.9 min (at most 200 atoms, 4 faces) on 16 vCPUs, summing to 12 min.", "r²SCAN+rVV10 single point, 25 runs: from 18 s (72 atoms, 2×2×2 k-mesh) to 8.0 min (144 atoms, 25 k-points, cell with vacuum) on 16 vCPUs (AMD EPYC), summing to 75 min.", "r²SCAN+rVV10 single point, 3 runs (216 atoms, cell with vacuum): from 4.1 min (6 k-points) to 18 min (10 k-points) on 32 vCPUs, summing to 36 min.", "r²SCAN+rVV10 relaxation in a fixed cell, 5 runs (cell with vacuum): from 66 s (72 atoms, 4 k-points, 5 steps) to 4.5 min (144 atoms, 2 k-points, 6 steps) on 16 vCPUs (AMD EPYC), summing to 15 min.", "r²SCAN+rVV10 relaxation in a fixed cell, 3 runs (216 atoms, cell with vacuum): from 3.2 min (2 k-points, 5 steps) to 6.6 min (4 k-points, 7 steps) on 32 vCPUs (AMD EPYC), summing to 16 min.", "r²SCAN+rVV10 single point with band energies, 3 runs: from 16 s (72 atoms, 4 k-points, bands at 1 k-point) to 10 min (144 atoms, 9 k-points, bands at 14 k-points, cell with vacuum) on 16 vCPUs (AMD EPYC), summing to 11 min.", "r²SCAN+rVV10 single point with band energies, 3 runs (216 atoms, cell with vacuum): from 9.7 min (6 k-points, bands at 9 k-points) to 12 min (3 k-points, bands at 10 k-points) on 32 vCPUs (AMD EPYC), summing to 32 min.", "HSE06 single point (72 atoms, 4 k-points): 66 s on 32 vCPUs (AMD EPYC).", "HSE06 single point, 2 runs (cell with vacuum): 5.8 min (72 atoms, 4 k-points) and 9.1 min (144 atoms, 2 k-points) on 16 vCPUs (AMD EPYC).", "HSE06 single point, out of memory (144 atoms, 2 k-points, cell with vacuum): 13 s on 16 vCPUs (AMD EPYC).", "Together these used 80 vCPU-hours.", "These runs were for 6 cuts of its faces together."]}}